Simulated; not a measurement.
{"formula": "AgSnP2Se6", "space_group": "C2", "property": "relaxed structure and formation energy", "method": {"name": "r²SCAN+rVV10", "program": "dft", "known_error": "On layered crystals in our tests, it missed measured formation enthalpies by 0.08 eV per atom and volumes by 1.9% on average. Its competing phases and elements may have used any of our builds. Put on one zero, their energies agreed within 0.13 meV per atom in nine of ten, but about one magnetic run in fifty ended in another state."}, "notes": ["A learned potential took the relaxation's first steps, and DFT finished it. No distortion of lower symmetry was looked for, except any that an order of spins or orbitals brings, so the crystal may be unstable against one.", "The values with spin–orbit coupling rest on a further run, with no atom moved. All the others leave it out.", "The hull is built from a list of measured and predicted phases of these elements, in the same method. Most of those were relaxed by a learned potential and then loosely by DFT, which in a few left the potential's cell as it was.", "In our tests the cohesive energies of 22 transition metals missed by 0.4 eV per atom on average, and a compound carries its elements' errors in proportion.", "The states at the Fermi level are averaged over about 0.1 eV.", "A label such as Se1 counts that element's sites, in the structure's order.", "Through its 6 Se, Ag shares edges with 3 Sn, and corners with 6 P. Through its 6 Se, Sn shares edges with 3 Ag, and corners with 6 P. Through its 3 Se, P shares corners with 3 Ag and 3 Sn.", "Our list of phases has no other structure of this formula, so none was compared."], "structure": {"cell": {"a": 6.568, "b": 11.387, "c": 7.095, "beta": 107.9}, "sites": [["Ag", "2a", 0, 0, 0], ["Sn", "2a", 0, 0.6642, 0], ["P", "4c", 0.0547, 0.3313, 0.1681], ["Se", "4c", 0.2429, 0.1714, 0.2641], ["Se", "4c", 0.2349, 0.3335, 0.7403], ["Se", "4c", 0.2479, 0.4896, 0.2665]], "relaxed_in": "r²SCAN+rVV10", "before_relaxation": {"source": "a calculated one, made by putting other elements into a structure from the Materials Project or the Crystallography Open Database and relaxing it with the learned potential PET-OMat", "space_group": "C2", "cell": {"a": 6.704, "b": 11.617, "c": 7.561, "beta": 106.56}, "sites": [["Ag", "2a", 0, 0, 0], ["Sn", "2a", 0, 0.6645, 0], ["P", "4c", 0.0504, 0.3315, 0.1581], ["Se", "4c", 0.2337, 0.1728, 0.2454], ["Se", "4c", 0.238, 0.3333, 0.756], ["Se", "4c", 0.2392, 0.4881, 0.2464]]}}, "values": {"formation_energy_eV_per_atom": -0.213, "energy_above_hull_meV_per_atom": 18, "cohesive_energy_eV_per_atom": 3.21, "band_gap_eV": 0.0, "states_at_fermi_level_per_eV_per_atom": 0.38, "unenhanced_sommerfeld_coefficient_mJ_per_K2_per_mol_of_atoms": 0.89, "density_g_per_cm3": 5.01, "volume_Å3_per_atom": 25.25, "magnetic_order": "none", "formation_energy_with_spin_orbit_eV_per_atom": -0.21, "band_gap_with_spin_orbit_eV": 0.0, "states_at_fermi_level_with_spin_orbit_per_eV_per_atom": 0.38, "dimensions_of_bonding": 2, "is_polar": true, "nearest_neighbours_Å": {"P–Se": 2.19, "Ag–Se": 2.83, "Sn–Se": 2.86}, "neighbours": {"Ag": "6 Se (2 at 2.83, 2 at 2.84 and 2 at 2.87 Å) [AgSe₆ octahedron, angles 85 to 98°]", "Sn": "6 Se (2 at 2.86 and 4 at 2.88 Å) [SnSe₆ octahedron, angles 85 to 97°]", "P": "3 Se at 2.19 Å and 1 P at 2.27 Å", "Se1": "1 P at 2.19 Å, 1 Ag at 2.83 Å and 1 Sn at 2.88 Å", "Se2": "1 P at 2.19 Å, 1 Ag at 2.84 Å and 1 Sn at 2.86 Å", "Se3": "1 P at 2.19 Å, 1 Ag at 2.87 Å and 1 Sn at 2.88 Å"}, "shortest_distances_of_other_pairs_Å": {"Ag–Sn": 3.78}, "lowest_mixture_of_other_formulas": [{"formula": "SnP2Se6", "space_group": "R3", "share_of_atoms": 0.584, "formation_energy_eV_per_atom": -0.235, "structure_is_by_analogy": true}, {"formula": "Ag2PSe3", "space_group": "P2_12_12_1", "share_of_atoms": 0.281, "formation_energy_eV_per_atom": -0.162, "structure_is_from": "the Materials Project"}, {"formula": "SnSe2", "space_group": "P-3m1", "share_of_atoms": 0.105, "formation_energy_eV_per_atom": -0.443, "structure_is_from": "the Materials Project"}, {"formula": "Ag3P11", "space_group": "Cm", "share_of_atoms": 0.03, "formation_energy_eV_per_atom": -0.044, "structure_is_from": "the Materials Project"}], "energy_above_that_mixture_meV_per_atom": 18}, "notes_on_the_results": {"notes": ["The strongest bonds, judged by their lengths, form layers, and the shortest contact between those is Se–Se at 3.83 Å.", "The formation energy is relative to fcc Ag, grey Sn, black P (measured enthalpies usually start from red P or else from white P, which lies higher) and trigonal Se.", "No lower state came from starting with parallel or opposed spins."]}, "run_times": {"relaxation_and_ground_state": ["r²SCAN+rVV10 single point, 12 runs: from 13 s (10 atoms, 135 k-points, light settings) to 7.5 min (20 atoms, 90 k-points, spin-polarised, light settings) on 4 vCPUs, summing to 19 min.", "r²SCAN+rVV10 relaxation (10 atoms, 180 k-points, 8 steps): 5 s on one H100 GPU.", "r²SCAN+rVV10 relaxation (10 atoms, 384 k-points, 2 steps): 77 s on 4 vCPUs (Intel Xeon 6975P-C).", "r²SCAN+rVV10 single point with band energies (10 atoms, 180 k-points, bands at 272 k-points): 17 s on 16 vCPUs (AMD EPYC).", "r²SCAN+rVV10 single point with density of states (10 atoms, 100 k-points, 800-point k-mesh for the density of states): 30 s on 4 vCPUs (AMD EPYC 9R45).", "r²SCAN+rVV10+SOC single point with density of states (10 atoms, 100 k-points, 800-point k-mesh for the density of states): 72 s on 16 vCPUs (AMD EPYC).", "Together these used 1.8 vCPU-hours and 5 s of an H100."]}}